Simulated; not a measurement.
{"material": "amorphous B₅₃Mg₄₇ oxynitride with 29% N", "nominal_atomic_percent": {"B": 25.18, "Mg": 22.33, "N": 15.22, "O": 37.27}, "how_its_cells_were_made": "The learned potential PET-MAD-S 1.6 cooled 6 melts of about 100 atoms (starting temperature 2700 to 3300 K) at 74 to 91 K/ps, with its pressure corrected to DFT's, to 45% of their starting temperature, and then to 300 K in a few ps. VASP, in r²SCAN+rVV10 without spin, then relaxed each glass's atoms and volume at 0 K. Springs kept the hot anions from pairing. So fast a quench leaves more disorder than a real glass has, and the composition may really crystallise or unmix.", "caution": "Some of these results are doubtful; see the notes after them.", "cell": "Number 6 of 6. One cell's values scatter about the glass's.", "atoms_in_the_cell": {"B": 25, "Mg": 22, "N": 15, "O": 37}, "structure": {"method": "A learned potential's quench, last relaxed in r²SCAN+rVV10 by our DFT code.", "cubic_cell_side_angstrom": 10.169, "positions_angstrom": {"B": [[0.38, 2.1, 4.91], [6.08, 0.96, 3.57], [0.23, 3.57, 0.98], [5.25, 9.05, 2.32], [1.85, 3.66, 6.25], [7.43, 4.41, 6.29], [5.92, 6.41, 5.61], [2.54, 3.15, 1.58], [6.52, 4.8, 0.45], [1.61, 6.79, 0.88], [8.74, 0.31, 0.72], [9.92, 1.27, 7.0], [8.46, 9.6, 6.43], [2.3, 9.85, 4.05], [1.77, 9.34, 10.06], [3.27, 4.9, 3.43], [8.01, 6.28, 3.86], [4.07, 3.12, 7.15], [4.3, 0.09, 7.9], [0.22, 9.78, 4.98], [7.37, 6.87, 9.77], [7.48, 2.52, 0.27], [0.75, 6.85, 7.37], [4.44, 7.54, 7.47], [5.79, 2.1, 8.56]], "Mg": [[0.71, 5.06, 3.57], [0.28, 8.33, 2.26], [8.63, 7.07, 6.12], [4.43, 7.07, 0.16], [5.67, 5.11, 8.16], [2.93, 1.28, 5.67], [6.04, 8.77, 5.32], [5.76, 6.35, 2.74], [0.77, 1.14, 2.39], [9.72, 4.13, 8.14], [5.3, 3.51, 1.98], [8.28, 2.77, 2.75], [2.6, 5.32, 8.64], [6.85, 9.44, 8.66], [2.15, 9.25, 7.35], [9.75, 8.44, 9.38], [1.72, 1.53, 9.16], [9.13, 5.55, 1.19], [3.76, 0.75, 1.74], [2.99, 7.43, 5.17], [6.86, 1.43, 6.46], [5.59, 3.53, 4.83]], "N": [[2.78, 3.79, 7.21], [5.58, 0.74, 8.11], [5.02, 3.23, 8.22], [1.37, 2.66, 0.91], [5.59, 0.18, 2.47], [0.64, 0.85, 5.77], [6.86, 6.86, 4.64], [1.0, 9.25, 3.92], [8.64, 0.66, 7.06], [1.34, 8.12, 0.46], [7.07, 3.64, 1.02], [1.03, 3.36, 5.23], [4.13, 8.83, 7.93], [4.88, 7.27, 6.08], [4.69, 7.9, 2.07]], "O": [[7.1, 5.44, 9.5], [3.15, 9.48, 5.07], [6.37, 7.71, 9.53], [8.29, 1.64, 1.01], [9.78, 7.57, 7.61], [4.42, 2.51, 5.92], [8.34, 5.07, 6.98], [6.34, 0.44, 4.81], [2.6, 5.83, 4.14], [2.44, 4.1, 2.64], [3.77, 2.63, 1.32], [6.1, 5.1, 6.18], [9.75, 1.89, 3.83], [1.06, 9.76, 8.91], [9.23, 9.09, 5.37], [2.59, 0.86, 3.36], [7.07, 2.24, 9.18], [7.38, 3.2, 5.73], [9.81, 3.94, 2.2], [7.71, 5.95, 2.58], [2.59, 0.13, 0.4], [8.6, 7.08, 0.09], [0.86, 5.57, 7.83], [9.66, 10.03, 1.62], [7.42, 8.74, 6.79], [8.34, 9.8, 9.83], [1.79, 7.45, 6.69], [9.26, 6.16, 4.41], [3.11, 0.84, 7.64], [4.65, 4.71, 3.5], [2.6, 6.01, 0.34], [4.26, 6.42, 8.34], [0.22, 2.23, 7.86], [0.7, 6.38, 1.9], [5.39, 5.37, 0.96], [6.27, 2.35, 3.37], [9.85, 4.18, 10.07]]}}, "density": {"method": "The volume that VASP's r²SCAN+rVV10 gave after the learned potential's quench.", "known_error": "It was 4% from the measured density (root mean square) in 45 oxide glasses and dense films.", "g_per_cm3": 2.54}, "thermal_conductivity": {"method": "Calculated by the harmonic theory of Allen and Feldman, in r²SCAN+rVV10 without spin, by our plane-wave PAW DFT code. That relaxed the cell's atoms again at its volume, to 0.003 eV/Å, and found its force constants by perturbation theory, at 500 eV and Γ. They were interpolated to 4×4×4 wavevectors, with the long-ranged forces of the Born charges. A mode's diffusivity sums its couplings to the others by the heat flux, and we gave that sum's delta function a Gaussian's standard deviation of 1.6 meV, which is four spacings of the lower half of the modes. The modes have Bose–Einstein statistics, and the structure is frozen at every temperature. Anharmonicity, the long free paths of sound waves, any electrons' heat and a film's interfaces are left out.", "known_error": "It usually reads low, and it failed its check on films. For about 55 bulk oxide glasses at room temperature, it gave a median 0.8 of the measured value, and 0.65 to 1.1 for eight in ten. About a quarter of those were measured as diffusivities, which we multiplied by our own heat capacities. For 19 oxide and nitride films the median was 0.8 too, but that range was 0.5 to 1.6, and it predicted the changes between one laboratory's films no better than assuming none. In–Zn and In–Ga–Zn oxides read 0.45 to 0.75, and no oxide of Hf or Zr could be checked. Other temperatures are nearly unchecked, and the cold values can be much lower still, as Si₃N₄'s was at 100 K.", "cautions": ["Some of these results are doubtful; see the notes after them."], "at_300_k_w_per_m_k": 0.963, "along_x_y_and_z_at_300_k_w_per_m_k": [0.916, 1.05, 0.929], "by_temperature_w_per_m_k": {"100 K": 0.495, "150 K": 0.689, "200 K": 0.817, "250 K": 0.903, "300 K": 0.963, "400 K": 1.04, "500 K": 1.1, "600 K": 1.13}, "notes_on_the_results": {"cautions": ["In this cell, halving or doubling the Gaussian changes the value at 100 K by 11%."]}}, "dielectric_response": {"method": "Perturbation theory in r²SCAN+rVV10 by our DFT code, on a shifted 2×2×2 mesh, with the ions' part from the harmonic modes at Γ. One soft mode can dominate that part in a cell.", "known_error": "These weren't themselves checked against measurements. In 356 oxide cells both constants were a median 2% above those of a method in VASP, whose static constant erred by about 25% against measured oxides. That one was 1.6 to 1.8 times too high for five of nine films with much La or Zr, and only 0.4 to 0.6 of the four highest measured constants, those of Nb₂O₅, SrTa₂O₆, LaLuO₃ and a bismuth borate.", "electronic_dielectric_constant": 2.91, "static_dielectric_constant": 8.95, "mean_born_charges_e": {"B": 2.0, "Mg": 2.05, "N": -2.03, "O": -1.74}}, "notes_on_the_results": {"caution": ["In this cell, as last relaxed in r²SCAN+rVV10 by our DFT code, boron has only two neighbours within 2 Å at 2 of 25 sites. The learned potential's fast quench often leaves such atoms, which a real glass needn't have. In r²SCAN+rVV10, cells with them typically have a harmonic mode at 1,800 to 2,100 cm⁻¹, which cells without them lack."]}, "run_times": ["r²SCAN+rVV10 relaxation, perturbation theory with a field and Allen–Feldman sums in our DFT code (99 atoms): 362 s on 16 vCPUs (AMD EPYC)."]}